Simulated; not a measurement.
{"formula": "CoNi3Si8", "space_group": "Pm-3m", "property": "vacancy", "of": {"defect": "Ni vacancy", "charge": 0}, "method": {"name": "r²SCAN supercell, relaxed in a fixed cell", "program": "dft", "known_error": "In 25 pure metals the vacancy's energy was 0.3 eV from the measured one on average and up to 1.1 eV off; no alloy or metallic compound was checked, and of magnetic compounds only two oxides, whose O vacancies were 0.3 and 0.9 eV too high."}, "notes": ["It is in a supercell of 48 atoms that repeats every 9.3 Å.", "In the compound the chemical potential of Ni is at most its element's, and wherever it is lower, the vacancy costs less by as much."], "values": {"formation_energy_with_its_atom_put_in_its_element_eV": 2.84, "the_same_with_no_atom_moved_eV": 3.26, "element_as": "ferromagnetic fcc Ni (space group Fm-3m)", "change_of_net_moment_muB": 0.0}, "structure": {"cell": {"a": 5.351}, "sites": [["Co", "1a", 0, 0, 0], ["Ni", "3c", 0, 0.5, 0.5], ["Si", "8g", 0.2481, 0.2481, 0.2481]], "relaxed_in": "r²SCAN", "starting_structure": "an ordered model of a disordered alloy, made by putting other elements into a structure from the Materials Project or the Crystallography Open Database and relaxing it with the learned potential PET-OMat"}, "ground_state": {"method": "r²SCAN", "program": "dft", "energy_above_hull_meV_per_atom": 0, "magnetic_order": "none"}, "notes_on_the_results": {"notes": ["Relaxing moves the nearest atoms: 8 Si by 0.11 Å inwards on average.", "A learned potential (PET-OMat) gave DFT its first guess, and found no other low minimum by pushing the atoms around this vacancy."]}, "run_times": {"this_property": ["The learned potential PET-OMat, relaxations of a supercell with a vacancy (47 atoms, 1 defect position): 25 s on 16 vCPUs (Intel Xeon).", "r²SCAN relaxation in a fixed cell, 2 runs (3×3×3 k-mesh): 13 s (47 atoms, 5 steps) and 14 s (48 atoms, 4 steps) on 16 vCPUs (AMD EPYC).", "r²SCAN single point, 3 runs (47 atoms): from 16 s (3×3×3 k-mesh, spin-polarised) to 47 s (7×7×7 k-mesh) on 16 vCPUs (AMD EPYC), summing to 83 s.", "r²SCAN single point, 3 runs: from 6 s (12 atoms, 108 k-points) to 29 s (47 atoms, 3×3×3 k-mesh) on 4 vCPUs (AMD EPYC), summing to 45 s.", "Together these used 39 vCPU-minutes.", "Its runs, timed or not, include those on the perfect crystal, but not any shared ones behind its element's energy."]}}